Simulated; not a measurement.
{"formula": "NiCu5In2", "space_group": "P4/mmm", "property": "optical response and colour of a metal", "method": {"name": "r²SCAN", "program": "dft", "known_error": "In our tests on 21 metals, its reflectance near 633 nm missed the measured one by 4 percentage points in the median, but by 19 to 28 in copper, TiN and AuAl₂, and in an earlier test by 38 in VN."}, "notes": ["The spectrum is that of independent particles, without local fields or spin–orbit coupling. The free electrons' damping isn't calculated, but taken as 0.1 eV. The transitions between bands are smeared by 0.1 eV, and their lifetimes, which would smooth peaks and dips, are left out.", "A reflectance is a flat surface's at normal incidence, and the colour is that of its mirror reflection in daylight. They and ε are means over polarisations. The film is free-standing and has that mean ε, and the sunlight is AM1.5G. The sphere is far smaller than the wavelength, and a value for a range is a mean over photon energy.", "r²SCAN puts the filled d bands of Cu too high, so any transitions from them begin too low, in a true metal by some tenths of an eV.", "The lowest plasmon is taken as the first energy at which ε₁ rises through zero with an ε₂ under 2, or under 5 if that zero is sharp. The strongest peak of energy loss can lie far higher. Over 8 eV ε₁ often grazes zero, so the plasmon can be many eV wide, and another zero could have counted. Its energy hasn't been tested against measurement."], "caution": "The crystal's structure or ground state is in some doubt; see the notes after the results.", "structure": {"cell": {"a": 3.774, "c": 7.631}, "sites": [["Ni", "1a", 0, 0, 0], ["Cu", "1d", 0.5, 0.5, 0.5], ["Cu", "4i", 0, 0.5, 0.2484], ["In", "1b", 0, 0, 0.5], ["In", "1c", 0.5, 0.5, 0]], "relaxed_in": "r²SCAN", "starting_structure": "a calculated one from the Open Quantum Materials Database"}, "values": {"unscreened_plasma_energy_of_free_electrons_eV": 7.68, "least_unscreened_plasma_energy_over_polarisations_eV": 7.27, "polarisation_of_plasmon_and_onset": "none, as they are those of the mean ε", "lowest_plasmon_eV": 12.46, "interband_onset_eV": null, "reflectance_percent": {"450 nm": 55, "550 nm": 58, "633 nm": 72, "650 nm": 73}, "permittivity_at_633_nm": {"ε1": -13, "ε2": 11}, "interband_ε2": {"0.5 eV": 44, "0.75 eV": 12, "1 eV": 6.6, "1.25 eV": 8.5, "1.5 eV": 13, "2 eV": 9.4, "3 eV": 9.2, "5 eV": 7.3}, "plasmonic_quality_−ε1/ε2_at_633_nm": 1.2, "colour_CIELAB": {"L*": 82, "a*": 7, "b*": 6, "C*": 9}, "sunlight_absorbed_by_an_opaque_piece_percent": 26, "daylight_through_a_10_nm_film_percent": 36, "width_of_hyperbolic_range_eV": 0.0, "absorption_of_a_small_sphere_in_water_um2_per_um3": {"400 to 700 nm": 23, "700 to 1350 nm": 3.5}, "mean_interband_ε2_from_800_to_2500_nm": 13}, "ground_state": {"method": "r²SCAN", "program": "dft", "energy_above_hull_meV_per_atom": 82, "magnetic_order": "none"}, "notes_on_the_results": {"notes": ["The free electrons' plasma energy is 7.68 eV (7.9 across c and 7.3 along c). With the transitions between bands, the lowest plasmon lies at 12.46 eV, where the mean ε₁ rises through zero and ε₂, with the free electrons' part, is 1.4.", "Up to 8 eV, the mean ε₂ of the transitions between bands has a local peak of 14 at 1.6 eV. It is already over 1 at 0.3 eV, the lowest energy that is looked at, so no onset is given. A clear window, in which it stays under 1 just above the plasmon, is looked for only where the plasmon lies under 5 eV.", "Between 0.5 and 5 eV, a small sphere of it in water absorbs with its most prominent peak at 3.44 eV, where its cross-section for each volume is 51 μm² per μm³ and ε is −2.5 + 6.8i for the polarisation that absorbs most. By 5 eV that cross-section has risen further, to 72. The sphere's plasmon needs ε₁ near −3.5 and a small ε₂.", "The remaining notes are on the crystal's structure and ground state.", "The crystal's relaxation moved far from the starting structure."]}, "run_times": {"this_property": ["r²SCAN single point with independent-particle optics (8 atoms, 512 k-points, 112 bands, k·p interpolation between the k-points): 2.1 min on 4 vCPUs (Intel Xeon)."]}}